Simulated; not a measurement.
{"formula": "ZnPdF6", "space_group": "R-3", "property": "point defect", "of": {"defect": "interstitial H"}, "method": {"name": "r²SCAN supercell at one k-point, searched from several starting structures in PBEsol, relaxed in VASP, given its energies by single points in our DFT code, corrected for its size, and set against HSE06's band edges", "program": "VASP 6.6.1 for the supercells' structures, with our DFT code for their energies, our DFT code for the band edges and the permittivity, and pydefect 0.10.1 for the correction", "known_error": "This sort of defect wasn't checked systematically, but donors' levels deeper than 0.1 eV were 0.4 eV from measured ones on average, and anion vacancies' 0.6 eV; formation energies were 0.5 eV off for Schottky and Frenkel pairs, nearly all in halides, and a like calculation of neutral oxygen vacancies was 0.8 eV off. All those tests but the oxygen vacancies' had VASP's energies for the supercells, and not our DFT code's. The cells weren't relaxed again in our DFT code, which would usually change the energies only slightly. A capture's relaxation and emission peak are more sensitive to that."}, "notes": ["Charges from +1 to −1 were calculated, in a supercell of 64 atoms whose images lie 9.9 Å apart. There, at one mean-value k-point, away from Γ, VASP relaxed 13 defect structures with PBEsol, and then, with r²SCAN, the best at each charge that the defect held. A relaxation stops, often at its first step in the second functional, once it is predicted to gain under 4 meV more in the first or 8 meV in the second, and that gain is counted. One that runs out of steps may have up to 50 meV left. The size correction (after Kumagai and Oba) uses a static permittivity of 6.0 to 7.0 by axis.", "The remaining notes are on the crystal's structure and ground state.", "In our tests on compounds of Rh, Ir, Pd, Pt or Au with oxygen or a halogen, the gap in r²SCAN was typically 30 to 50% narrower than HSE06's, which may itself be too wide."], "structure": {"cell": {"a": 4.954, "c": 13.646}, "sites": [["Zn", "3a", 0, 0, 0], ["Pd", "3b", 0, 0, 0.5], ["F", "18f", 0.0102, 0.3594, 0.2485]], "relaxed_in": "r²SCAN", "starting_structure": "a measured one from the Crystallography Open Database"}, "values": {"host_band_gap_eV": 3.87, "stable_charges": [1, 0, -1], "transition_levels": [{"charges": "+1/0", "above_valence_band_eV": 2.69, "below_conduction_band_eV": 1.18}, {"charges": "0/-1", "above_valence_band_eV": 3.12, "below_conduction_band_eV": 0.75}], "formation_energy_with_fermi_level_at_valence_band_top_eV": {"+1": -1.52, "0": 1.17, "-1": 4.29}, "formation_energy_with_fermi_level_in_mid_gap_eV": 0.42, "growth_for_these_energies": {"favours_the_defect": "most", "chemical_potentials_from_elements_at_0_K_eV": {"H": -1.78}, "in_equilibrium_with": ["solid ZnF₂ from the Materials Project", "solid HF from our own calculations", "solid PdF₃ from our own calculations"]}, "unpaired_electrons": {"+1": 0, "0": 1, "-1": 2}, "capture_of_a_carrier": {"charge_before": 0, "captures": "hole", "zero_phonon_line_eV": 2.69, "relaxation_energy_eV": 0.63, "mean_phonon_energy_meV": null, "huang_rhys_factor": null, "classical_barrier_to_nonradiative_capture_eV": null, "emission_peak_if_radiative_eV": 2.06, "emission_width_at_300_K_eV": 0.49}}, "ground_state": {"method": "r²SCAN", "program": "our DFT code", "energy_above_hull_meV_per_atom": 0, "magnetic_order": "none"}, "notes_on_the_results": {"notes": ["Aligned by the mean electrostatic potential, HSE06's valence-band top lies 1.31 eV below r²SCAN's, and its conduction-band bottom 0.46 eV above r²SCAN's, whose gap is 2.09 eV with the supercell's settings. Unless it is said below, a deep level stays put while those edges move, so its depth changes by that edge's shift.", "The formation energies and levels are from single points in our DFT code with r²SCAN, at the same k-point, on the structures that VASP relaxed: the perfect cell's and the defect's at charges of +1, 0 and −1. The elements' energies are our DFT code's too, as the chemical potentials are. The structures, the spins, the orbitals that decide which states count and the relaxation that follows a capture are VASP's. So are r²SCAN's own gap and band edges above, and the energy by which the perfect crystal traps a carrier, which therefore compares only roughly with the energies here.", "At a charge of +1, it has 2 F at 1.12 to 1.19 Å. At a charge of 0, with one unpaired electron and 73% of the atoms' spin on two Pd, it has 2 F at 1.14 to 1.17 Å. At a charge of −1, with two unpaired electrons and 72% of the atoms' spin on two Pd, it has 2 F at 1.13 to 1.16 Å.", "From H₂ gas at 1000 K and 1 bar, whatever else that would form, H⁺ costs −2.59 eV with the Fermi level at the valence-band top.", "At a charge of 0 the defect can capture a hole from the valence-band top, which frees 2.69 eV. The atoms then move, and give 0.63 eV to phonons, so the emission peaks at 2.06 eV. Of that relaxation, 0.25 eV is the correction for the cell's size, mostly for the ions' polarisation beyond it. The motion and its forces are only those within the cell. By the forces that set off that motion, the phonons' mean energy is 53 meV, and so the Huang–Rhys factor is 12. That makes the band 0.43 eV wide at half its height in the cold, and 0.49 eV at 300 K. The two states' parabolas cross 1.7 eV up, which is the classical barrier to capture without light. Any error in HSE06's gap passes into these energies. The atoms' path between the two charges isn't known, so the phonons' energy, the Huang–Rhys factor and the barrier can't be trusted. The hole is taken from its band's edge, though by this method it first traps itself in this crystal, by 0.36 eV, which would lower the zero-phonon line by as much. In our tests in GaN, this method's emission peaks were 0.15 to 0.9 eV too low.", "H is bonded at −1 as it is at +1, so it isn't a hydride there, and the two electrons are on the host.", "F₂ and H₂ are taken as no richer than at 1000 K and 1 bar, and all else is at 0 K. Steam and hydrogen's other gaseous compounds are counted only as solids at 0 K, so in a crystal that hydrogen reduces easily the true formation energy is higher. With the Fermi level less than 1.52 eV above the valence-band top its energy is below zero, so it would form until it had pushed the Fermi level back.", "By this method, the last electron at a charge of −1 is bound hardly more deeply, if at all, than one that traps itself in the perfect crystal, which gains 0.69 eV with its self-interaction avoided. So it may belong or pass to the host, and that charge may not be stable. Each charge's spin was chosen at a k-point that splits degenerate levels, and in PBEsol unless another came close there, so a higher one may be the true one. Only its likeliest places were calculated, so a lower one may have been missed. Only the nearest neighbours are listed, so longer bonds may be left out. In such a compound of Pd, HSE06's gap may be too wide as well as too narrow, and the levels' depths err with it. The edges' error also passes into the formation energies of charged states, and of those with a shallow or localised carrier."]}, "run_times": {"this_property": ["Our DFT code, r²SCAN single point (8 atoms, 100 k-points): 5 s on 4 vCPUs (AMD EPYC).", "Our DFT code, HSE06 single point with band energies (8 atoms, 100 k-points, bands at 1 k-point): 22 s on 16 vCPUs (AMD EPYC).", "Our DFT code, r²SCAN single point with band energies (8 atoms, 6×6×6 k-mesh, bands at 4 k-points): 6 s on 4 vCPUs (AMD EPYC).", "Our DFT code, r²SCAN DFPT Γ-point phonons, permittivity and Born charges with their ground state (8 atoms, 196 k-points, further k-points of its own for the field's response): 17 s on 16 vCPUs (AMD EPYC).", "pydefect, finite-size charge corrections, 15 runs: 2 to 4 s each on 4 vCPUs (AMD EPYC), summing to 40 s.", "Our DFT code, r²SCAN single point, 4 runs (1 k-point): from 31 s (65 atoms, charged cell) to 82 s (65 atoms, spin-polarised) on 4 vCPUs (Intel Xeon), summing to 3.5 min.", "Its runs, timed or not, include those on the perfect crystal, and any on an element, but not those behind its hull of competing phases."]}}